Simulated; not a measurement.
{"formula": "CaF2", "space_group": "Fm-3m", "property": "sound speeds, the Debye temperature, and rough estimates of the thermal conductivity", "method": {"name": "Christoffel's equation for sound, starting from the crystal as relaxed in OFR2", "program": "VASP 6.6.1", "run_in": "OFR2", "by_quantity": ["Debye temperature, longitudinal speed of sound, transverse speed of sound: OFR2, from the elastic constants"], "in_general": "The elastic constants, from strained cells in the ground state's own method, give the speeds and the Debye temperature. Cahill's model gives the conductivity of a glass, and Slack's formula a rough one for the crystal, with no scattering calculated and the anharmonicity guessed from Poisson's ratio. In our test on 51 measured crystals, with r²SCAN's elastic constants, Slack's was typically off by a factor of 2.6, either way. The ground state's own program gives the stresses. Our own scripts fit the elastic constants to them, and apply the published formulas."}, "values": {"longitudinal_sound_speed_of_a_polycrystal_in_km/s": 6.76, "shear_sound_speed_of_a_polycrystal_in_km/s": 3.67, "Debye_mean_of_the_sound_speeds_in_km/s": 4.07, "highest_sound_speed_in_any_direction_in_km/s": 7.25, "lowest_sound_speed_in_any_direction_in_km/s": 3.29, "acoustic_impedance_of_a_polycrystal_in_MRayl": 22.2, "Debye_temperature_from_the_elastic_constants_in_K": 513, "least_lattice_thermal_conductivity_at_300_K_by_Cahill's_model_in_W/(m_K)": 1.16, "lattice_thermal_conductivity_at_300_K_by_Slack's_formula_in_W/(m_K)": 13.9}, "structure": {"cell": {"a": 5.405}, "sites": [["Ca", "4a", 0, 0, 0], ["F", "8c", 0.25, 0.25, 0.25]], "relaxed_in": "OFR2", "starting_structure": "a measured one from the Crystallography Open Database"}, "notes_on_the_results": {"notes": ["Sound, from the elastic constants by VASP's OFR2: in a polycrystal 6.76 km/s lengthwise and 3.67 in shear, from a bulk modulus of 91.4 GPa, a shear modulus of 44.1 GPa and a density of 3.28 g/cm³. Its acoustic impedance is 22.2 MRayl.", "The three waves' speeds in km/s are 7.25, 3.29 and 3.29 along a. Over all directions they range from 3.29 to 7.25.", "Debye temperature: 513 K, from a mean speed of 4.07 km/s, which is over the single crystal's directions and weights the slowest waves most.", "Cahill's model gives 1.16 W/(m K) at 300 K for the conductivity that its lattice would have as a glass, which is roughly the least that it could have.", "Slack's formula gives 14 W/(m K) at 300 K, for 3 atoms in the primitive cell and a Grüneisen parameter of 1.72, which is only guessed from Poisson's ratio, 0.29. No scattering of phonons was calculated."]}, "run_times": {"this_calculation": ["The learned potential PET-OMat, finite-difference Hessian to precondition DFT's relaxation, 2 runs (3 atoms): 10 s each on 4 vCPUs (Intel Xeon).", "VASP, OFR2 relaxation in a fixed cell for the elastic constants, 2 runs (3 atoms, 432 k-points, 3 steps): 83 s each on 4 vCPUs (AMD EPYC).", "Together these used 12 vCPU-minutes."]}}